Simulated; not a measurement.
{"formula": "Y4AsTe2S", "space_group": "P2/m", "property": "relaxed structure and formation energy", "method": {"name": "r²SCAN+rVV10", "program": "dft"}, "notes": ["A learned potential took the relaxation's first steps, and DFT finished it. No distortion of lower symmetry was looked for, except any that an order of spins or orbitals brings, so the crystal may be unstable against one.", "The values with spin–orbit coupling rest on a further run, with no atom moved. All the others leave it out.", "The hull is built from a list of measured and predicted phases of these elements, in the same method. Most of those were relaxed by a learned potential and then loosely by DFT, which in a few left the potential's cell as it was.", "In our tests the cohesive energies of 22 transition metals missed by 0.4 eV per atom on average, and a compound carries its elements' errors in proportion.", "The states at the Fermi level are averaged over about 0.1 eV.", "A label such as Y1 counts that element's sites, in the structure's order.", "Our list of phases has no other structure of this formula, so none was compared."], "structure": {"cell": {"a": 7.13, "b": 4.128, "c": 7.388, "beta": 108.88}, "sites": [["Y", "2m", 0.2676, 0, 0.7906], ["Y", "2n", 0.2419, 0.5, 0.2133], ["As", "1a", 0, 0, 0], ["Te", "1f", 0, 0.5, 0.5], ["Te", "1g", 0.5, 0, 0.5], ["S", "1e", 0.5, 0.5, 0]], "relaxed_in": "r²SCAN+rVV10", "before_relaxation": {"source": "a calculated one from the Alexandria database", "space_group": "P2/m", "cell": {"a": 7.16, "b": 4.147, "c": 7.455, "beta": 108.79}, "sites": [["Y", "2m", 0.2688, 0, 0.7918], ["Y", "2n", 0.2418, 0.5, 0.2123], ["As", "1a", 0, 0, 0], ["Te", "1f", 0, 0.5, 0.5], ["Te", "1g", 0.5, 0, 0.5], ["S", "1e", 0.5, 0.5, 0]]}}, "values": {"formation_energy_eV_per_atom": -1.856, "energy_above_hull_meV_per_atom": 29, "cohesive_energy_eV_per_atom": 5.42, "band_gap_eV": 0.0, "states_at_fermi_level_per_eV_per_atom": 0.36, "unenhanced_sommerfeld_coefficient_mJ_per_K2_per_mol_of_atoms": 0.86, "density_g_per_cm3": 5.79, "volume_Å3_per_atom": 25.72, "magnetic_order": "none", "formation_energy_with_spin_orbit_eV_per_atom": -1.851, "band_gap_with_spin_orbit_eV": 0.0, "states_at_fermi_level_with_spin_orbit_per_eV_per_atom": 0.36, "dimensions_of_bonding": 3, "is_polar": false, "nearest_neighbours_Å": {"Y–S": 2.78, "Y–As": 2.82, "Y–Te": 3.1}, "neighbours": {"Y1": "2 S at 2.78 Å, 1 As at 2.82 Å and 3 Te (1 at 3.11 and 2 at 3.14 Å) [YS₂AsTe₃ octahedron, angles 82 to 96°]", "Y2": "1 S at 2.78 Å, 2 As at 2.82 Å and 3 Te (2 at 3.10 and 1 at 3.13 Å) [YSAs₂Te₃ octahedron, angles 83 to 95°]", "As": "6 Y at 2.82 Å", "Te1": "6 Y (2 at 3.13 and 4 at 3.14 Å)", "Te2": "6 Y (4 at 3.10 and 2 at 3.11 Å)", "S": "6 Y at 2.78 Å"}, "shortest_distances_of_other_pairs_Å": {"Y–Y": 3.73}, "lowest_mixture_of_other_formulas": [{"formula": "Y2AsTe", "space_group": "P6_3/mmc", "share_of_atoms": 0.5, "formation_energy_eV_per_atom": -1.787, "structure_is_by_analogy": true}, {"formula": "Y2TeS", "space_group": "P6_3/mmc", "share_of_atoms": 0.5, "formation_energy_eV_per_atom": -1.982, "structure_is_by_analogy": true}], "energy_above_that_mixture_meV_per_atom": 29}, "notes_on_the_results": {"notes": ["Through its 1 As, 3 Te and 2 S, Y1 shares edges with 12 Y, and corners with 6 Y (Y–S/As/Te–Y 180°). Through its 2 As, 3 Te and 1 S, Y2 shares edges with 12 Y, and corners with 6 Y (Y–S/As/Te–Y 180°).", "The formation energy is relative to hcp Y (ferromagnetic in r²SCAN+rVV10, unlike the real metal; the moments lower that metal by about 40 meV per Y atom), grey As, trigonal Te and orthorhombic S₈.", "No lower state came from starting with parallel spins."], "on_the_method": {"known_error": "On compounds with a large volume per atom in our tests, it missed measured formation enthalpies by 0.06 eV per atom and volumes by 1.7% on average. Its competing phases and elements may have used any of our builds. Put on one zero, their energies agreed within 0.13 meV per atom in nine of ten, but about one magnetic run in fifty ended in another state."}}, "run_times": {"relaxation_and_ground_state": ["The learned potential PET-MAD, first guess at the structure, which DFT may not use (8 atoms): 15 s on 4 vCPUs (AMD EPYC).", "r²SCAN+rVV10 single point, 2 runs (8 atoms): 14 s (150 k-points, light settings) and 16 s (50 k-points, spin-polarised) on 4 vCPUs (AMD EPYC).", "r²SCAN+rVV10 single point, 3 runs (8 atoms): from 8 s (150 k-points, spin-polarised, light settings) to 13 s (420 k-points) on 16 vCPUs (AMD EPYC), summing to 30 s.", "r²SCAN+rVV10 relaxation (8 atoms, 200 k-points, 5 steps): 13 s on 16 vCPUs (AMD EPYC).", "r²SCAN+rVV10 single point with band energies (8 atoms, 240 k-points, bands at 324 k-points): 11 s on 16 vCPUs (AMD EPYC).", "r²SCAN+rVV10 single point with density of states (8 atoms, 96 k-points, 768-point k-mesh for the density of states): 10 s on 16 vCPUs (AMD EPYC).", "r²SCAN+rVV10+SOC single point with density of states (8 atoms, 96 k-points, 768-point k-mesh for the density of states): 41 s on 16 vCPUs (AMD EPYC).", "Together these used 31 vCPU-minutes."]}}